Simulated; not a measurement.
{"formula": "Ag3AlSn", "space_group": "P2_1/m", "property": "plasma frequency and Fermi velocity", "method": {"name": "r²SCAN", "program": "The DFT code and BoltzTraP2 26.3.1", "known_error": "In our tests on 28 metals, its plasma frequencies missed the measured ones by 13% in the median and were mostly too high, most of all in the magnets Fe and FeSn, at 1.7 and 2.6 times the measured."}, "notes": ["BoltzTraP2 interpolated the bands from 2277 irreducible k-points. The sums over the Fermi surface are at 300 K, without spin–orbit coupling. The plasma frequency is Drude's, unscreened. All electrons are taken to have one mean free path λ, which isn't calculated. Correlations that make electrons heavier are left out.", "The remaining notes are on the crystal's structure and ground state.", "r²SCAN puts grey tin, the reference for Sn, about 0.1 eV per atom too far below white tin, the metal (against the real difference in Mehl et al., arXiv:2010.07168). So a metal's formation energy can be about 0.1 eV too high for each Sn atom, as our fit to measured intermetallics also finds, with a wide scatter. That changes its energy above the hull only where elemental Sn is a competing phase."], "structure": {"cell": {"a": 6.542, "b": 4.081, "c": 7.008, "beta": 96.02}, "sites": [["Ag", "2e", 0.0617, 0.25, 0.1516], ["Ag", "2e", 0.6468, 0.25, 0.9327], ["Ag", "2e", 0.8212, 0.25, 0.5569], ["Al", "2e", 0.445, 0.25, 0.3529], ["Sn", "2e", 0.2361, 0.25, 0.754]], "relaxed_in": "r²SCAN", "starting_structure": "a calculated one from the Alexandria database"}, "values": {"plasma_frequency_eV": 6.4, "rms_fermi_velocity_1e5_m_per_s": 9.68, "resistivity_times_mean_free_path_1e-16_ohm_m2": 12.2, "lowest_plasma_frequency_eV": 4.92, "highest_plasma_frequency_eV": 7.11, "resistivity_times_mean_free_path_along_best_axis_1e-16_ohm_m2": 9.98, "resistivity_times_mean_free_path_along_worst_axis_1e-16_ohm_m2": 20.0}, "ground_state": {"method": "r²SCAN", "program": "dft", "energy_above_hull_meV_per_atom": 117, "magnetic_order": "none"}, "notes_on_the_results": {"notes": ["The plasma frequency is 7.11 eV along b, 6.94 at 18° from c and 4.92 at 18° from the normal to the bc plane, with a root mean square of 6.40. On their own k-mesh, these sums have 0.31 states per eV and atom at the Fermi level.", "The resistivity times λ is 9.98 × 10⁻¹⁶ Ω m² along b, 10.5 at 19° from c and 20.0 at 19° from the normal to the bc plane, with a harmonic mean of 12.2."]}, "run_times": {"this_property": ["r²SCAN single point with band energies, 9 runs (10 atoms, 240 k-points): from 10 s (bands at 117 k-points) to 26 s (bands at 759 k-points) on 16 vCPUs, summing to 2.7 min.", "BoltzTraP2, band interpolation and Boltzmann transport, 4 runs (10 atoms, 7 bands): from 11 s (117 irreducible k-points) to 49 s (2,277 irreducible k-points) on 4 vCPUs (AMD EPYC), summing to 90 s.", "Together these used 50 vCPU-minutes."]}}